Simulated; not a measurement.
{"formula": "AmO2F2", "space_group": "R-3m", "property": "band gap", "method": {"name": "HSE06, without phonons or spin–orbit coupling", "program": "our DFT code", "known_error": "We have no test on such magnets, and in our tests on four magnetic dioxides of actinides HSE06 missed the measured gap by 0.3 eV on average."}, "notes": ["Whether the gap is direct is judged in the zone of the magnetic cell, which is twice as large as the crystal's primitive cell and folds its bands.", "With americium this gap may depend on the code: in our one test, of its diiodide, VASP's was 0.4 eV narrower than our DFT code's.", "Spin–orbit coupling, which is left out, splits a partly filled f shell, and may change this gap markedly.", "The remaining notes are on the crystal's structure and ground state.", "Nearly all the compounds of Am from which the hull is built are copies of like elements' compounds, so a missing competing phase is likelier than usual.", "A partly filled 5f shell has several states in r²SCAN, and a calculation can end in one that is up to 0.1 eV per atom above the lowest, with another gap and another ranking of the magnetic orders. In our tests against measurement, r²SCAN bound trivalent americium too weakly, by about 0.8 eV for each Am atom, and tetravalent by 0.4. So it can make americium divalent where it really isn't.", "r²SCAN puts the filled 5f levels of americium too high and the empty ones too low, so the real gap may be much wider than r²SCAN's, as it was by 1.5 to 2 eV in our tests of three dioxides.", "r²SCAN+rVV10 can choose the wrong magnetic order, or give one to a crystal that really has none."], "caution": "The crystal's structure or ground state is in some doubt; see the notes after the results.", "values": {"band_gap_eV": 4.36, "gap_type": "direct", "least_direct_gap_eV": 4.36, "band_gap_with_spin_orbit_eV": null}, "structure": {"cell": {"a": 4.14, "c": 14.985}, "sites": [["Am", "3a", 0, 0, 0], ["O", "6c", 0, 0, 0.1143], ["F", "6c", 0, 0, 0.3345]], "relaxed_in": "r²SCAN+rVV10", "starting_structure": "a guess, made by putting other elements into another crystal's structure, with its cell estimated from like compounds, by learned potentials and a fit to DFT's volumes"}, "ground_state": {"method": "r²SCAN+rVV10", "program": "our DFT code", "energy_above_hull_meV_per_atom": 90, "band_gap_eV": 1.95, "band_gap_with_spin_orbit_eV": 1.73, "magnetic_order": "antiferromagnetic"}, "notes_on_the_results": {"notes": ["HSE06 with spin–orbit coupling isn't set up here for magnets. The change that the coupling makes in r²SCAN+rVV10 would leave a gap of 4.13 eV, but what it does to this partly filled shell there needn't hold in HSE06.", "The remaining notes are on the crystal's structure and ground state.", "The ground state's moments on americium are the spins alone, without the orbital moments that spin–orbit coupling brings. The real moments on americium, and their order, may be quite different, or they may vanish."]}, "run_times": {"this_property": ["Our DFT code, HSE06 single point with band energies, 2 runs (10 atoms, 48 k-points, bands at 4 k-points, spin-polarised): 95 s to 2.1 min each on 16 vCPUs (Intel Xeon).", "Our DFT code, PBEsol+U single point, 2 runs (10 atoms, 18 k-points, spin-polarised): 12 to 14 s each on 4 vCPUs (Intel Xeon).", "Our DFT code, PBEsol+U search for the lowest filling of the orbitals (10 atoms, 18 k-points, spin-polarised, light settings): 21 s on 4 vCPUs (Intel Xeon).", "Together these used 62 vCPU-minutes."]}}